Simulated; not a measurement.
{"formula": "C9H18CoN3OS2", "space_group": "P-1", "property": "relaxed structure and formation energy", "method": {"name": "r²SCAN+rVV10", "program": "dft", "known_error": "On molecular and organic crystals with hydrogen in our tests, none with a Hubbard U, it put 14 formation energies 0.1 eV per atom below their measured enthalpies, and made volumes 5% too small, on average. Its competing phases and elements may have used any of our builds. Put on one zero, their energies agreed within 0.13 meV per atom in nine of ten, but about one magnetic run in fifty ended in another state."}, "notes": ["The hull is built from a list of measured and predicted phases of these elements, in the same method. Most of those were relaxed by a learned potential and then loosely by DFT, which in a few left the potential's cell as it was.", "In our tests the cohesive energies of 22 transition metals missed by 0.4 eV per atom on average, and a compound carries its elements' errors in proportion.", "The formation energy leaves out zero-point energy, which matters with so much hydrogen.", "The cohesive energy is relative to free atoms, and not to free molecules.", "An organic compound can lie far above the hull and still keep, since its bonds change only over high barriers.", "The groups are judged by their atoms' distances, and leave out bonds to metals.", "A label such as N1 counts that element's sites, in the structure's order.", "Our list of phases has no other structure of this formula, so none was compared."], "caution": "Some of these results are doubtful; see the notes after them.", "values": {"formation_energy_eV_per_atom": -0.126, "energy_above_hull_meV_per_atom": 215, "cohesive_energy_eV_per_atom": 4.24, "band_gap_eV": 1.45, "gap_is_direct": false, "least_direct_gap_eV": 1.48, "density_g_per_cm3": 1.74, "volume_Å3_per_atom": 8.61, "magnetic_order": "none", "covalent_groups_of_non_metals_per_formula_unit": {"C9H18N2S2": 1, "NO": 1}, "dimensions_of_bonding": 0, "is_polar": false, "nearest_neighbours_Å": {"H–C": 1.09, "N–O": 1.19, "N–C": 1.48, "N–Co": 1.74, "C–S": 1.84}, "neighbours": {"N1 and N2": "3 C at 1.48 to 1.49 Å and 1 Co at 1.97 to 1.98 Å", "N3": "1 O at 1.19 Å and 1 Co at 1.74 Å (O–N–Co 121°)", "H1, H2, H3, H4, H5, H6, H7, H8, H9, H10, H11, H12, H13, H14, H15, H16, H17 and H18": "1 C at 1.09 to 1.10 Å", "Co": "3 N (1 at 1.74, 1 at 1.97 and 1 at 1.98 Å) and 2 S at 2.20 and 2.21 Å [CoN₃S₂ square pyramid]", "C1, C3, C4, C5, C6 and C7": "2 H at 1.09 to 1.10 Å (108 to 109° apart), 1 N at 1.48 to 1.49 Å and 1 C at 1.51 to 1.54 Å (N–C–C 110 to 112°)", "C2": "2 H at 1.09 Å (107° apart) and 2 C at 1.51 Å (C–C–C 114°)", "C8 and C9": "2 H at 1.09 to 1.10 Å (107° apart), 1 C at 1.51 Å and 1 S at 1.84 Å (C–C–S 109 to 110°)", "O": "1 N at 1.19 Å", "S1 and S2": "1 C at 1.84 Å and 1 Co at 2.20 to 2.21 Å (C–S–Co 99°)"}, "lowest_mixture_of_other_formulas": [{"formula": "C", "share_of_atoms": 0.223}, {"formula": "(NH4)2S", "space_group": "Fm-3m", "share_of_atoms": 0.216, "formation_energy_eV_per_atom": -0.377, "structure_is_from": "OQMD"}, {"formula": "CH4", "space_group": "I-43m", "share_of_atoms": 0.208, "formation_energy_eV_per_atom": -0.258, "structure_is_from": "the Materials Project"}, {"formula": "NH3·H2O", "space_group": "Pbca", "share_of_atoms": 0.206, "formation_energy_eV_per_atom": -0.675}, {"formula": "NH3", "space_group": "P2_13", "share_of_atoms": 0.078, "formation_energy_eV_per_atom": -0.365, "structure_is_from": "the Materials Project"}, {"formula": "Co3S4", "space_group": "Fd-3m", "share_of_atoms": 0.069, "formation_energy_eV_per_atom": -0.559, "structure_is_from": "the Materials Project"}], "energy_above_that_mixture_meV_per_atom": 215}, "structure": {"cell": {"a": 7.278, "b": 7.967, "c": 11.624, "alpha": 99.47, "beta": 100.31, "gamma": 113.82}, "sites": [["N", "2i", 0.1012, 0.1692, 0.2972], ["N", "2i", 0.1816, 0.4208, 0.1793], ["N", "2i", 0.2792, 0.1288, 0.1119], ["H", "2i", -0.0115, 0.2289, 0.4459], ["H", "2i", 0.0354, 0.0683, 0.6331], ["H", "2i", 0.0395, 0.7965, 0.9691], ["H", "2i", 0.1093, 0.5951, 0.6806], ["H", "2i", 0.0929, 0.571, 0.4452], ["H", "2i", 0.0878, 0.9009, 0.2523], ["H", "2i", 0.109, 0.0188, 0.8654], ["H", "2i", 0.1464, 0.6735, 0.8822], ["H", "2i", 0.1224, 0.6494, 0.2487], ["H", "2i", 0.221, 0.9078, 0.7745], ["H", "2i", 0.1801, 0.5982, 0.0632], ["H", "2i", 0.2594, 0.3709, 0.4671], ["H", "2i", 0.2499, 0.4154, 0.0123], ["H", "2i", 0.308, 0.1338, 0.5159], ["H", "2i", 0.3194, 0.9296, 0.44], ["H", "2i", 0.3482, 0.6465, 0.3363], ["H", "2i", 0.4327, 0.2987, 0.9247], ["H", "2i", 0.4838, 0.2128, 0.7908], ["Co", "2i", 0.3544, 0.303, 0.246], ["C", "2i", 0.0343, 0.733, 0.8775], ["C", "2i", 0.0569, 0.4614, 0.3636], ["C", "2i", 0.0826, 0.8851, 0.8067], ["C", "2i", 0.1055, 0.3081, 0.4023], ["C", "2i", 0.102, 0.0005, 0.334], ["C", "2i", 0.1854, 0.5586, 0.2843], ["C", "2i", 0.2692, 0.522, 0.0916], ["C", "2i", 0.3039, 0.0566, 0.4275], ["C", "2i", 0.4972, 0.6583, 0.1475], ["O", "2i", 0.4004, 0.0799, 0.0804], ["S", "2i", 0.3698, 0.4575, 0.7695], ["S", "2i", 0.4762, 0.7936, 0.6243]], "relaxed_in": "r²SCAN+rVV10", "before_relaxation": {"source": "a measured one from the Crystallography Open Database", "space_group": "P-1", "cell": {"a": 7.382, "b": 8.006, "c": 11.854, "alpha": 98.38, "beta": 99.59, "gamma": 114.09}, "sites": [["N", "2i", 0.1087, 0.1781, 0.3026], ["N", "2i", 0.1899, 0.4279, 0.1841], ["N", "2i", 0.2835, 0.132, 0.1162], ["H", "2i", 0.0039, 0.2512, 0.445], ["H", "2i", 0.008, 0.0466, 0.6245], ["H", "2i", 0.0345, 0.7762, 0.9531], ["H", "2i", 0.0817, 0.5877, 0.6812], ["H", "2i", 0.0846, 0.5659, 0.4317], ["H", "2i", 0.0958, 0.9156, 0.2723], ["H", "2i", 0.1081, 0.0006, 0.8509], ["H", "2i", 0.1197, 0.6647, 0.8699], ["H", "2i", 0.1389, 0.6476, 0.2558], ["H", "2i", 0.1968, 0.8907, 0.7689], ["H", "2i", 0.2012, 0.6005, 0.0739], ["H", "2i", 0.2441, 0.3777, 0.4619], ["H", "2i", 0.258, 0.4352, 0.026], ["H", "2i", 0.3042, 0.1393, 0.5044], ["H", "2i", 0.3147, 0.9514, 0.4447], ["H", "2i", 0.3327, 0.6395, 0.3336], ["H", "2i", 0.4401, 0.306, 0.9208], ["H", "2i", 0.4869, 0.2264, 0.8026], ["Co", "2i", 0.3555, 0.3073, 0.2486], ["C", "2i", 0.0223, 0.7205, 0.8703], ["C", "2i", 0.0643, 0.4691, 0.3622], ["C", "2i", 0.0758, 0.8781, 0.7992], ["C", "2i", 0.1087, 0.3186, 0.4044], ["C", "2i", 0.1097, 0.0105, 0.341], ["C", "2i", 0.1899, 0.5618, 0.2861], ["C", "2i", 0.2762, 0.5279, 0.0972], ["C", "2i", 0.3035, 0.0656, 0.4295], ["C", "2i", 0.4971, 0.6577, 0.1448], ["O", "2i", 0.3968, 0.0775, 0.0822], ["S", "2i", 0.3686, 0.4565, 0.7714], ["S", "2i", 0.4781, 0.7925, 0.6248]]}}, "measured": ["Measured at 110 K: a = 7.382 Å, b = 8.006 Å, c = 11.854 Å, α = 98.38°, β = 99.59° and γ = 114.09° (Inorganic Chemistry, 2008; COD 4304311). The relaxed volume is 4.5% smaller. In the measured cell, the relaxed fractional coordinates put every atom but H within 0.12 Å of its measured place, and every H within 0.24 Å. A measured place of H is often rough, above all where it was found with X-rays, which hardly see H and put it too near the atom that it is bonded to."], "notes_on_the_results": {"notes": ["DFT reaches this structure both by itself and after a learned potential has taken the relaxation's first steps. No distortion of lower symmetry was looked for, except any that an order of spins or orbitals brings, so the crystal may be unstable against one.", "The strongest bonds, judged by their lengths, form separate CoC₉ON₃H₁₈S₂ groups, and the shortest contact between those is H–H at 2.11 Å. Between atoms other than H it is O–O at 2.98 Å.", "The formation energy is relative to N₂ molecules, H₂ molecules, ferromagnetic fcc Co (lower in r²SCAN+rVV10 than its usual form), graphite, O₂ molecules and orthorhombic S₈.", "No moments survive from a start with parallel spins.", "The band gap is indirect, from the zone-boundary point k = (0.5, −0.5, 0) to the zone-boundary point k = (0, 0.5, 0). The least direct gap lies at the zone-boundary point k = (0, 0.5, 0). Here k is in the reciprocal axes of the conventional cell.", "In our tests on crystals of molecules, so narrow a gap in r²SCAN+rVV10 was typically 40 to 50% narrower than HSE06's."]}, "run_times": {"relaxation_and_ground_state": ["The learned potential PET-OMat, first guess at the structure, which DFT may not use (68 atoms): 23 s on 4 vCPUs (Intel Xeon).", "r²SCAN+rVV10 single point, 4 runs (68 atoms, 18 k-points, spin-polarised): 18 to 41 s each on 16 vCPUs, summing to 1.9 min.", "r²SCAN+rVV10 relaxation, 6 runs (68 atoms): from 13 s (18 k-points, 2 steps) to 38 s (12 k-points, spin-polarised, 8 steps) on 16 vCPUs, summing to 2.6 min.", "r²SCAN+rVV10 single point with band energies, 2 runs (68 atoms, 18 k-points): 25 s (bands at 68 k-points) and 40 s (bands at 95 k-points) on 16 vCPUs.", "Together these used 91 vCPU-minutes."]}}